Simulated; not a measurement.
{"formula": "K3Na2PuO6", "space_group": "C2/m", "property": "refractive index and optical absorption", "method": {"name": "r²SCAN by independent particles, moved to HSE06's gap, without excitons, local fields, phonons or spin–orbit coupling", "program": "dft", "known_error": "We have no test on magnets, and in our tests on 54 other crystals with direct gaps over 1.2 eV, it missed the refractive index measured below the gap by 3% on average."}, "notes": ["In a magnet one shift for all transitions is crude, and those within an ion's own shell, which colour many such crystals, are missing. With Pu, spin–orbit coupling could lower the edge by anything from almost nothing to about 1.2 eV, and no value from this spectrum is corrected for that. If p, d or f levels of Pu form a band edge, spin–orbit coupling mixes them, which can brighten a weak or forbidden transition, though not one that parity forbids. r²SCAN misplaces the f levels of Pu, so the transitions from or to them are unreliable.", "Spin–orbit coupling, which is left out, splits a partly filled f shell, and may change the gap and this spectrum markedly.", "The onsets share the error of HSE06's gap. We have no test on such magnets, and in our tests on four magnetic dioxides of actinides HSE06 missed the measured gap by 0.3 eV on average.", "The remaining notes are on the crystal's structure and ground state.", "A partly filled 5f shell has several states in r²SCAN, and a calculation can end in one that is up to 0.1 eV per atom above the lowest, with another gap and another ranking of the magnetic orders.", "r²SCAN puts the filled 5f levels of plutonium too high and the empty ones too low, so the real gap may be much wider than r²SCAN's, as it was by 1.5 to 2 eV in our tests of three dioxides.", "With spin–orbit coupling a gap in r²SCAN is usually too narrow, so it needn't be nearer the real one than the gap without.", "r²SCAN can choose the wrong magnetic order, or give one to a crystal that really has none."], "caution": "The crystal's structure or ground state is in some doubt; see the notes after the results.", "values": {"refractive_index_at_long_wavelengths": 1.91, "electronic_permittivity": 3.63, "refractive_index_at_589_nm": 1.98, "birefringence_at_long_wavelengths": 0.009, "birefringence_at_589_nm": 0.008, "abbe_number": 14, "onset_of_direct_absorption_at_1_per_μm_eV": 3.64, "onset_above_band_gap_eV": 0.16, "onset_of_direct_absorption_at_10_per_μm_eV": 3.7, "direct_absorption_at_589_nm_per_μm": 0, "efficiency_of_an_ideal_solar_cell_0.5_μm_thick_by_direct_absorption_percent": 0.7}, "structure": {"cell": {"a": 5.96, "b": 10.272, "c": 6.313, "beta": 107.9}, "sites": [["K", "2a", 0, 0, 0], ["K", "4g", 0, 0.3203, 0], ["Na", "4h", 0, 0.166, 0.5], ["Pu", "2d", 0, 0.5, 0.5], ["O", "4i", 0.29, 0, 0.6966], ["O", "8j", 0.2039, 0.3603, 0.6913]], "relaxed_in": "r²SCAN", "starting_structure": "a calculated one from the Alexandria database"}, "ground_state": {"method": "r²SCAN", "program": "dft", "energy_above_hull_meV_per_atom": 8, "magnetic_order": "ferromagnetic", "kind_of_order_is_decided_in_this_method": false}, "notes_on_the_results": {"notes": ["Every transition is moved up by 1.16 eV, which makes the least direct gap 3.56 eV, as in HSE06. The band gap in HSE06 is 3.49 eV, and without phonons nothing is absorbed between the two.", "The transition across r²SCAN's least direct gap, at Γ, is forbidden or nearly so: its Kane energy 2|p|²/m is under 0.01 eV. The first transition at that point whose mean Kane energy is 1 eV or more lies 2.85 eV higher.", "The polarisations' onsets lie close together: their spread, from where one reaches 1 per μm to where all do, is 0.02 eV.", "Up to 11 eV, the mean ε₂, smoothed by 0.1 eV, has 6 peaks, of which the lowest in energy and the most prominent are 4.5 at 3.9 eV, 6.5 at 6.1 eV, 7.2 at 7.0 eV and 3.8 at 8.0 eV.", "The remaining notes are on the crystal's structure and ground state.", "The ground state's moments on plutonium are the spins alone, without the orbital moments that spin–orbit coupling brings. The real moments on plutonium, and their order, may be quite different, or they may vanish.", "The magnetic order is undecided, since the lowest states are too close to rank with confidence."]}, "run_times": {"this_property": ["HSE06 single point with band energies, 2 runs (12 atoms, 36 k-points, bands at 6 k-points, spin-polarised): 2.3 to 3.6 min each on 16 vCPUs (Intel Xeon).", "PBEsol+U single point, 2 runs (12 atoms, 18 k-points, spin-polarised): 11 to 12 s each on 4 vCPUs (Intel Xeon).", "PBEsol+U search for the lowest filling of the orbitals (12 atoms, 18 k-points, spin-polarised, light settings): 56 s on 4 vCPUs (Intel Xeon).", "r²SCAN single point with independent-particle optics, 2 runs (12 atoms, 240 k-points, spin-polarised): 17 s (1 k-point for the optics, 31 empty bands) and 3.5 min (51 empty bands, k·p interpolation between the k-points) on 16 vCPUs (AMD EPYC).", "Together these used 2.7 vCPU-hours."]}}